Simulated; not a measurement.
{"formula": "CsNI", "space_group": "C2/m", "property": "effective masses", "method": {"name": "r²SCAN+rVV10 without spin–orbit coupling or phonons, as the bare bands' conductivity masses, averaged over each edge's carriers at 300 K", "program": "The DFT code and BoltzTraP2 26.3.1"}, "notes": ["A carrier's mass is the harmonic mean over directions.", "The distance to the next band is the least at one k-point, among the states within 0.1 eV of the edge.", "Spin–orbit coupling on its heavy atoms can change the masses markedly.", "Values are capped at 50 mₑ. A heavier mass is only rough, and the interpolation's noise can make it far too light.", "Coordinates of k are in the reciprocal axes of the conventional cell.", "The remaining notes are on the crystal's structure and ground state.", "The gap in r²SCAN+rVV10 is typically 20 to 30% too narrow, by our tests.", "With spin–orbit coupling a gap in r²SCAN+rVV10 is usually too narrow, so it needn't be nearer the real one than the gap without."], "caution": "Some of these results are doubtful; see the notes after them.", "structure": {"cell": {"a": 20.119, "b": 5.376, "c": 5.385, "beta": 105.01}, "sites": [["Cs", "4i", 0.1513, 0, 0.1551], ["N", "4i", -0.0052, 0, 0.3953], ["I", "4i", 0.3464, 0, 0.3426]], "relaxed_in": "r²SCAN+rVV10", "starting_structure": "a calculated one from the Alexandria database"}, "values": {"electron_mass_mₑ": 4.6, "electron_masses_by_direction_mₑ": {"along c": 2.7, "along b": 3.8, "normal to the bc plane": "over 50"}, "electron_density_of_states_mass_mₑ": 5.5, "effective_density_of_conduction_states_at_300_K_per_cm3": 3.2e+20, "conduction_bottom_at": "zone-boundary point k = (0.5, 0.5, −0.5)", "distance_to_the_next_conduction_band_eV": 0.04, "hole_mass_mₑ": 2.3, "hole_masses_by_direction_mₑ": {"along b": 1.6, "along c": 1.6, "normal to the bc plane": "over 50"}, "hole_density_of_states_mass_mₑ": 6.5, "effective_density_of_valence_states_at_300_K_per_cm3": 4.1e+20, "valence_top_at": "zone-boundary point k = (1, 0, 0)", "distance_to_the_next_valence_band_eV": 0.0}, "ground_state": {"method": "r²SCAN+rVV10", "program": "dft", "energy_above_hull_meV_per_atom": 72, "magnetic_order": "none"}, "notes_on_the_results": {"notes": ["Electrons, whose edge lies at the zone-boundary point k = (0.5, 0.5, −0.5): 2.70 mₑ along c, 3.76 along b and 83 normal to the bc plane, with a harmonic mean of 4.63. Their density-of-states mass, with all bands and valleys, is 5.46 mₑ. At the edge's own wavevector, the next band lies 0.15 eV higher. Among the states within 0.1 eV of the edge, that vertical distance falls to about 0.04 eV.", "Holes, whose edge lies at the zone-boundary point k = (1, 0, 0): 1.56 mₑ along b, 1.59 along c and 84 normal to the bc plane, with a harmonic mean of 2.34. Their density-of-states mass, with all bands and valleys, is 6.49 mₑ. At the edge's own wavevector, the next band lies 0.02 eV lower. Among the states within 0.1 eV of the edge, that vertical distance falls to zero.", "With spin–orbit coupling the valence top is at Γ, so the holes' masses may differ from these.", "The remaining notes are on the crystal's structure and ground state.", "The crystal's relaxation moved far from the starting structure."], "on_the_method": {"known_error": "We have no test on bands as narrow as its electrons', whose masses depend strongly on the functional, and whose real carriers often hop as small polarons, while in our tests the holes' masses of nine semiconductors were 13% off HSE06's."}}, "run_times": {"this_property": ["r²SCAN+rVV10 single point with band energies (6 atoms, 36 k-points, bands at 65 k-points): 25 s on 4 vCPUs (Intel Xeon).", "r²SCAN+rVV10 single point with band energies, 4 runs (6 atoms, 36 k-points): from 5 s (bands at 267 k-points) to 14 s (bands at 294 k-points) on 16 vCPUs, summing to 39 s.", "BoltzTraP2, band interpolation and Boltzmann transport (6 atoms, 8 bands, 586 irreducible k-points): 6 s on 4 vCPUs (AMD EPYC).", "Together these used 12 vCPU-minutes."]}}